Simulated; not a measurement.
{"formula": "CaPd4Ag", "space_group": "F-43m", "property": "Bader charges", "method": {"name": "r²SCAN, with Bader's analysis of the density", "program": "our DFT code", "known_error": "In our tests on over 100 crystals, our DFT code's and VASP's mean charges of an element differed by 0.01 e in the median, and by about 0.3 e at most, in perchlorates, where our DFT code's match a calculation with all the electrons."}, "notes": ["A Bader charge is not an oxidation state: in a salt it's usually smaller, and in an alloy it also counts how the atoms share the space.", "Our own script averages the atoms' charges, and gives any maximum of the density on a bond between two like atoms of a non-metal or metalloid to those atoms.", "Electrons between the atoms, as in an electride, count as an atom's unless the density has a maximum there."], "structure": {"cell": {"a": 7.505}, "sites": [["Ca", "4a", 0, 0, 0], ["Pd", "16e", 0.6246, 0.6246, 0.6246], ["Ag", "4c", 0.25, 0.25, 0.25]], "relaxed_in": "r²SCAN", "starting_structure": "a calculated one from the Alexandria database"}, "values": {"mean_charges_e": {"Ca": 1.43, "Pd": -0.37, "Ag": 0.04}, "mean_basin_volumes_Å3": {"Ca": 12.7, "Pd": 18.3, "Ag": 19.7}}, "ground_state": {"method": "r²SCAN", "program": "our DFT code", "energy_above_hull_meV_per_atom": 16, "magnetic_order": "none"}, "run_times": {"this_property": ["Our DFT code, r²SCAN single point with Bader charges (6 atoms, 1,024 k-points): 14 s on 4 vCPUs (AMD EPYC)."]}}